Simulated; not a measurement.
{"formula": "Ca6AuN", "space_group": "C2/m", "property": "Mössbauer parameters", "of": {"nucleus": "197Au"}, "method": {"name": "r²SCAN+rVV10", "program": "dft", "known_error": "Those of linear gold(I) were 11 to 38% too small, and those of square-planar gold(III) up to 1.9 mm/s off, most of all where the measured one is near zero. These runs use the DFT code's usual PAW data, as the ground state did."}, "notes": ["The hyperfine field rests on the calculated magnetic order, leaves out its orbital and dipolar parts, which can be as large, and isn't given as a value. It has hardly been tested at this nucleus, and may be several times off.", "Spin–orbit coupling is left out, which can move the gradients at and beside Au. In our tests it moved some heavy elements' by next to nothing, and Bi's in Bi₂Se₃ by over half.", "The gradients are those of the magnetic state, whose order, uneven filling of the orbitals or slight distortion can give a site a gradient or an asymmetry that the structure's symmetry forbids.", "The line was fitted to shifts from −1.47 to +2.45 mm/s, so one outside that range may be further off."], "caution": "The crystal's structure or ground state is in some doubt; see the notes after the results.", "structure": {"cell": {"a": 6.884, "b": 11.324, "c": 6.582, "beta": 105.88}, "sites": [["Ca", "4i", 0.2487, 0, 0.6967], ["Ca", "8j", 0.1898, 0.3468, 0.7381], ["Au", "2a", 0, 0, 0], ["N", "2d", 0, 0.5, 0.5]], "relaxed_in": "r²SCAN+rVV10", "starting_structure": "a calculated one from the Alexandria database"}, "values": {"sites": {"Au": {"isomer_shift_mm_per_s": null, "quadrupole_splitting_mm_per_s": 1.18, "Vzz_1e21_V_per_m2": 10.6, "asymmetry": 0.57, "Vzz_axis": "at 37° to its shortest bond (to Ca)", "contact_hyperfine_field_T": null}}}, "ground_state": {"method": "r²SCAN+rVV10", "program": "dft", "energy_above_hull_meV_per_atom": 79, "magnetic_order": "ferromagnetic", "kind_of_order_is_decided_in_this_method": false}, "notes_on_the_results": {"notes": ["The parameters are for atoms at rest. Velocities are for the γ ray of 77.3 keV. The splitting has the sign of eQVzz, for the ground level's tabulated quadrupole moment Q of +547 mb (Stone, IAEA, INDC(NDS)-0833, 2021).", "At Au the isomer shift comes out as +8.25 mm/s.", "At Au the calculation gives a contact hyperfine field of +40.7 T, counted as positive along the crystal's net spin moment.", "The isomer shift is against a source in Pt, from the density at the nucleus by a straight line that is fitted to the measured shifts of 12 sites. It misses those by nearly a fifth of their range, so the shift isn't given as a value.", "The remaining notes are on the crystal's structure and ground state.", "The magnetic order is undecided, since no order with opposed spins was tried. DFT often gives a metal weak moments that the real one lacks, so this one's may not be real."]}, "run_times": {"this_property": ["r²SCAN+rVV10 single point with electric field gradients (8 atoms, 1,728 k-points, spin-polarised): 7.4 min on 16 vCPUs (Intel Xeon).", "r²SCAN+rVV10 single point with electric field gradients on a coarser k-mesh as a check (8 atoms, 768 k-points, spin-polarised): 3.6 min on 16 vCPUs (Intel Xeon).", "Together these used 2.9 vCPU-hours."]}}